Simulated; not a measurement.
{"formula": "La2Rh3PtSi4", "space_group": "P-4m2", "property": "optical response and colour of a metal", "method": {"name": "r²SCAN", "program": "dft", "known_error": "In our tests on 21 metals, its reflectance near 633 nm missed the measured one by 4 percentage points in the median, but by 19 to 28 in copper, TiN and AuAl₂, and in an earlier test by 38 in VN."}, "notes": ["The spectrum is that of independent particles, without local fields or spin–orbit coupling. The free electrons' damping isn't calculated, but taken as 0.1 eV. The transitions between bands are smeared by 0.1 eV, and their lifetimes, which would smooth peaks and dips, are left out.", "A reflectance is a flat surface's at normal incidence, and the colour is that of its mirror reflection in daylight. They and ε are means over polarisations. The film is free-standing and has that mean ε, and the sunlight is AM1.5G. The sphere is far smaller than the wavelength, and a value for a range is a mean over photon energy.", "r²SCAN misplaces the f levels of La, so the transitions from or to them are unreliable.", "The lowest plasmon is taken as the first energy at which ε₁ rises through zero with an ε₂ under 2, or under 5 if that zero is sharp. The strongest peak of energy loss can lie far higher. Over 8 eV ε₁ often grazes zero, so the plasmon can be many eV wide, and another zero could have counted. Its energy hasn't been tested against measurement."], "structure": {"cell": {"a": 4.185, "c": 10.096}, "sites": [["La", "2g", 0, 0.5, 0.2597], ["Rh", "1a", 0, 0, 0], ["Rh", "2g", 0, 0.5, 0.6245], ["Pt", "1b", 0.5, 0.5, 0], ["Si", "1c", 0.5, 0.5, 0.5], ["Si", "1d", 0, 0, 0.5], ["Si", "2g", 0, 0.5, 0.8675]], "relaxed_in": "r²SCAN", "starting_structure": "a calculated one from the Alexandria database"}, "values": {"unscreened_plasma_energy_of_free_electrons_eV": 3.9, "least_unscreened_plasma_energy_over_polarisations_eV": 1.95, "polarisation_of_plasmon_and_onset": "across c", "lowest_plasmon_eV": 16.1, "interband_onset_eV": null, "reflectance_percent": {"450 nm": 41, "550 nm": 43, "633 nm": 50, "650 nm": 51}, "permittivity_at_633_nm": {"ε1": -1.9, "ε2": 13}, "interband_ε2": {"0.5 eV": 61, "0.75 eV": 51, "1 eV": 37, "1.25 eV": 26, "1.5 eV": 21, "2 eV": 13, "3 eV": 11, "5 eV": 8.2}, "plasmonic_quality_−ε1/ε2_at_633_nm": 0.15, "colour_CIELAB": {"L*": 73, "a*": 6, "b*": 4, "C*": 7}, "sunlight_absorbed_by_an_opaque_piece_percent": 43, "daylight_through_a_10_nm_film_percent": 37, "width_of_hyperbolic_range_eV": 0.0, "absorption_of_a_small_sphere_in_water_um2_per_um3": {"400 to 700 nm": 20, "700 to 1350 nm": 6.2}, "mean_interband_ε2_from_800_to_2500_nm": 38}, "ground_state": {"method": "r²SCAN", "program": "dft", "energy_above_hull_meV_per_atom": 64, "magnetic_order": "none"}, "notes_on_the_results": {"notes": ["The free electrons' plasma energy is 3.90 eV (4.6 across c and 2.0 along c). The plasmon is given for light polarised across c, where the crystal conducts best. That polarisation's ε₁ first rises through zero at 2.25 eV, but with an ε₂ of 12 that is too damped to count as a plasmon. The lowest zero that is sharp, or has little loss, is the plasmon at 16.10 eV.", "For light polarised across c, the ε₂ of the transitions between bands is already over 1 at 0.3 eV, the lowest energy that is looked at, so no onset is given. A clear window, in which it stays under 1 just above the plasmon, is looked for only where the plasmon lies under 5 eV.", "At 633 nm, depending on the polarisation, it reflects 47% across c and 56% along c, a contrast of 9 points.", "The absorption of a small sphere of it in water has no strong, clear peak between 0.5 and 5 eV, but rises to 46 μm² per μm³ by 5 eV. The sphere's plasmon needs ε₁ near −3.5 and a small ε₂.", "From 6.12 eV to 7.29 eV, ε₁ is negative for one polarisation and positive for another, and that is the widest of several such stretches. But to count as hyperbolic it has to be larger in size than ε₂ in both, and no such range is 0.05 eV wide. Within that stretch it comes nearest at 6.70 eV, where ε is 1.4 + 7.7i across c and −1.3 + 7.0i along c."]}, "run_times": {"this_property": ["r²SCAN single point with independent-particle optics (10 atoms, 384 k-points, 192-point k-mesh for the optics, 153 bands, k·p interpolation between the k-points): 60 s on 4 vCPUs (AMD EPYC)."]}}